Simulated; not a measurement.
{"formula": "MgAl2H8", "space_group": "P-3m1", "property": "large polarons", "method": {"name": "r²SCAN+rVV10, by Fröhlich's model and Feynman's solution of it, from the band masses, the Born charges and the vibrations at Γ, with the response to a field in r²SCAN", "program": "dft", "known_error": "In our tests on six simple semiconductors and halides, the electrons' coupling lay within 20% of the value that follows from measurements in five (listed by Devreese, arXiv:cond-mat/0004497) and was half of it in CuCl (whose measured phonon we took from memory), and holes, edges of d or f bands and compounds of Pb, Bi or Po weren't tested."}, "notes": ["Masses are in electron masses, at the polar phonons' energy from each band edge, and α is the Fröhlich coupling. The model leaves out short-range forces, which can trap a carrier whatever its α.", "Here k is in the reciprocal vectors of the cell that is given.", "The remaining notes are on the crystal's structure and ground state.", "The gap in r²SCAN+rVV10 is typically 20 to 30% too narrow, by our tests."], "caution": "Some of these results are doubtful; see the notes after them.", "values": {"electron_frohlich_coupling": null, "electron_polaron_binding_meV": null, "electron_polaron_mass_m_e": null, "hole_frohlich_coupling": null, "hole_polaron_binding_meV": null, "hole_polaron_mass_m_e": null, "mean_longitudinal_polar_phonon_meV": null}, "structure": {"cell": {"a": 5.203, "c": 5.719}, "sites": [["Mg", "1a", 0, 0, 0], ["Al", "2d", "1/3", "2/3", 0.3024], ["H", "2d", "1/3", "2/3", 0.582], ["H", "6i", 0.1675, 0.8325, 0.1959]], "relaxed_in": "r²SCAN+rVV10", "starting_structure": "a calculated one from the Materials Project"}, "ground_state": {"method": "r²SCAN+rVV10", "program": "dft", "energy_above_hull_meV_per_atom": 56, "magnetic_order": "none"}, "notes_on_the_results": {"notes": ["A vibration at Γ is imaginary, at 74i cm⁻¹, so the crystal would distort. That vibration's kinetic energy is 60% H and 40% Al.", "ε∞ is 2.90. What follows is for the undistorted crystal, and leaves out any vibration that stays imaginary with the long wave's own field. By the others, 1/ε∞ − 1/ε₀, as a mean over directions, is 0.196. The longitudinal polar modes that screen most lie between 46 and 256 meV. One mean stands for them only roughly. Of all this, only ε∞ counts as a value.", "Electrons, at a point near k = (0, 0, 0.33): the conductivity mass is 0.77, and α uses ⟨√m⟩² = 0.86. Summed over the polar modes, α is 2.15, and with a mean phonon of 101 meV the length √(ħ/2mω) is 6.6 Å. The polaron is bound by 224 meV, and its mass is 1.3. With the band's anisotropy, the coupling is taken to add to the polaron's mass as α = 2.50 would in a round band. By direction and band, the masses run from about 0.58 to 2.4 or more, so one mass stands for them only roughly. None of these numbers for the electrons counts as a value, since the crystal would distort.", "Holes, at a point near k = (0.33, 0.32, 0.5): the conductivity mass is 1.7, and α uses ⟨√m⟩² = 1.7, over 2 bands. Summed over the polar modes, α is 3.03, and with a mean phonon of 100 meV the length √(ħ/2mω) is 4.8 Å. The polaron is bound by 317 meV, and its mass is 3.3. The bands' mixing, which is left out, would make the polaron heavier. By direction and band, the masses run from about 0.76 to 4.2 or more, so one mass stands for them only roughly. So heavy a carrier, with so short a length, may really be a small polaron, which this model doesn't describe. Another valley at a point near k = (0.24, 0, 0.17), 0.12 eV further from the gap, is left out. None of these numbers for the holes counts as a value, since the crystal would distort."]}, "run_times": {"this_property": ["r²SCAN+rVV10 finite-difference Γ-point phonons with their ground state (11 atoms, 100 k-points): 18 s on 16 vCPUs (AMD EPYC).", "r²SCAN DFPT permittivity and Born charges with their ground state (11 atoms, 100 k-points, further k-points of its own for the field's response): 8 s on 16 vCPUs (AMD EPYC).", "r²SCAN+rVV10 single point with band energies, 7 runs (11 atoms, 100 k-points): from 5 s (bands at 1 k-point) to 9 s (bands at 71 k-points) on 4 vCPUs (AMD EPYC), summing to 43 s.", "r²SCAN+rVV10 single point with band energies (11 atoms, 100 k-points, bands at 393 k-points): 4 s on 16 vCPUs (AMD EPYC).", "Together these used 11 vCPU-minutes."]}}